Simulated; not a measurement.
{"formula": "Y2(CN2)3", "space_group": "R-3c", "property": "surface energy and band edges", "of": {"face": "(1 0 -1 1)", "termination": "CN2, with N at 0.53 Å beneath it as cut"}, "method": {"name": "r²SCAN on a slab, with HSE06 for the band edges that are marked so", "program": "dft", "known_error": "In our tests on ten faces, ionisation energies were on average 0.4 eV off in HSE06 and 0.8 in r²SCAN, and up to 1.1 and 1.7 too low (MgO), and seven faces' affinities 0.3 and 0.4 eV off on average, and up to 0.9 and 1.2; the surface energy is untested."}, "notes": ["The band edges are the crystal's own, and leave out the face's states in the gap.", "The cut breaks 9.2 Y–N (2.34 to 2.39 Å) bonds per nm², for the two new faces together.", "The slab is bare and stoichiometric. A learned potential (PET-OMat) chose its cut and starting positions, from which r²SCAN relaxed it, with its middle held. A reconstruction may have been missed.", "The remaining notes are on the crystal's structure and ground state.", "The gap in r²SCAN is typically 20 to 30% too narrow, by our tests."], "structure": {"cell": {"a": 6.451, "c": 29.738}, "sites": [["Y", "12c", 0, 0, 0.1635], ["C", "18e", 0.2926, 0, 0.25], ["N", "36f", 0.0065, 0.4143, 0.9553]], "relaxed_in": "r²SCAN", "starting_structure": "a calculated one from the Materials Project", "slab": {"atoms": 66, "thickness_A": 16.5, "surface_cell": {"a": 6.45, "b": 10.59, "gamma": 107.7}}}, "values": {"surface_energy_J_per_m2": 0.79, "ionisation_energy_eV": 6.94, "electron_affinity_eV": 2.54, "ionisation_energy_hse06_eV": 7.5, "electron_affinity_hse06_eV": 2.27, "gap_at_face_eV": 3.47, "filled_surface_states_above_valence_top_eV": 0.93, "tensile_surface_stress_averaged_over_directions_N_per_m": 0.3, "outer_atoms_move_out_from_slab_middle_A": {"C": -0.02, "N": {"least": -0.28, "greatest": 0.2}}}, "ground_state": {"method": "r²SCAN", "program": "dft", "energy_above_hull_meV_per_atom": 7, "magnetic_order": "none"}, "notes_on_the_results": {"notes": ["The remaining notes are on the crystal's structure and ground state.", "The crystal lies 7 meV per atom above another structure of this formula, one built by analogy with a form of Tm₂C₃N₆, in space group C2/m."]}, "run_times": {"this_property": ["The learned potential PET-OMat, first guess at the structure, which DFT may not use (22 atoms): 9 s on 4 vCPUs (AMD EPYC).", "The learned potential PET-OMat, screening and relaxations of candidate slabs, 4 runs: from 4.8 min (at most 128 atoms, 1 face) to 11 min (at most 128 atoms, 12 faces) on 16 vCPUs, summing to 27 min.", "r²SCAN relaxation in a fixed cell, 8 runs (cell with vacuum): from 18 s (44 atoms, 6 k-points, 7 steps) to 57 s (132 atoms, 4 k-points, 5 steps) on 16 vCPUs (AMD EPYC), summing to 4.7 min.", "r²SCAN single point, 11 runs (cell with vacuum): from 6 s (44 atoms, 4 k-points) to 49 s (132 atoms, 4 k-points) on 16 vCPUs (AMD EPYC), summing to 4.4 min.", "r²SCAN single point, 4 runs: from 13 s (22 atoms, 32 k-points) to 26 s (44 atoms, 4 k-points, cell with vacuum) on 4 vCPUs (AMD EPYC), summing to 70 s.", "r²SCAN single point with band energies, 4 runs (cell with vacuum): from 30 s (66 atoms, 8 k-points, bands at 14 k-points) to 1.8 min (132 atoms, 4 k-points, bands at 14 k-points) on 16 vCPUs (AMD EPYC), summing to 4.6 min.", "r²SCAN single point with band energies (22 atoms, 25 k-points, bands at 1 k-point): 7 s on 4 vCPUs (AMD EPYC).", "HSE06 single point with band energies (22 atoms, 25 k-points, bands at 4 k-points): 20 s on 16 vCPUs (AMD EPYC).", "HSE06 single point, 4 runs (4 k-points, cell with vacuum): from 33 s (44 atoms) to 2.9 min (88 atoms) on 16 vCPUs (AMD EPYC), summing to 7.0 min.", "Together these used 13 vCPU-hours.", "These runs were for 4 cuts of its faces together."]}}